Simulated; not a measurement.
{"formula": "Ti4GaSbN2", "space_group": "P-6m2", "property": "relaxed structure and formation energy", "method": {"name": "r²SCAN", "program": "dft", "known_error": "On compounds other than oxides and halides in our tests, it missed measured formation enthalpies by 0.06 eV per atom and volumes by 1.6% on average. Its competing phases and elements may have used any of our builds. Put on one zero, their energies agreed within 0.13 meV per atom in nine of ten, but about one magnetic run in fifty ended in another state."}, "notes": ["A learned potential took the relaxation's first steps, and DFT finished it. No distortion of lower symmetry was looked for, except any that an order of spins or orbitals brings, so the crystal may be unstable against one.", "The values with spin–orbit coupling rest on a further run, with no atom moved and the spins started along c. All the others leave it out.", "The hull is built from a list of measured and predicted phases of these elements, in the same method. Most of those were relaxed by a learned potential and then loosely by DFT, which in a few left the potential's cell as it was.", "In our tests the cohesive energies of 22 transition metals missed by 0.4 eV per atom on average, and a compound carries its elements' errors in proportion.", "The states at the Fermi level are averaged over about 0.1 eV.", "A label such as Ti1 counts that element's sites, in the structure's order.", "Our list of phases has no other structure of this formula, so none was compared."], "caution": "Some of these results are doubtful; see the notes after them.", "structure": {"cell": {"a": 3.13, "c": 12.969}, "sites": [["Ti", "2g", 0, 0, 0.331], ["Ti", "2h", "1/3", "2/3", 0.1646], ["Ga", "1a", 0, 0, 0], ["Sb", "1d", "1/3", "2/3", 0.5], ["N", "2i", "2/3", "1/3", 0.2468]], "relaxed_in": "r²SCAN", "before_relaxation": {"source": "a calculated one from the Open Quantum Materials Database", "space_group": "P-6m2", "cell": {"a": 3.122, "c": 13.085}, "sites": [["Ti", "2g", 0, 0, 0.3301], ["Ti", "2h", "1/3", "2/3", 0.1633], ["Ga", "1a", 0, 0, 0], ["Sb", "1d", "1/3", "2/3", 0.5], ["N", "2i", "2/3", "1/3", 0.2457]]}}, "values": {"formation_energy_eV_per_atom": -1.182, "energy_above_hull_meV_per_atom": 118, "cohesive_energy_eV_per_atom": 5.39, "band_gap_eV": 0.0, "states_at_fermi_level_per_eV_per_atom": 0.79, "unenhanced_sommerfeld_coefficient_mJ_per_K2_per_mol_of_atoms": 1.86, "density_g_per_cm3": 6.2, "volume_Å3_per_atom": 13.76, "magnetic_order": "ferromagnetic", "kind_of_order_is_decided_in_this_method": false, "net_moment_μB_per_formula_unit": 0.46, "formation_energy_with_spin_orbit_eV_per_atom": -1.181, "band_gap_with_spin_orbit_eV": 0.0, "dimensions_of_bonding": 3, "is_polar": false, "nearest_neighbours_Å": {"Ti–N": 2.1, "Ti–Ga": 2.8, "Ti–Sb": 2.84}, "neighbours": {"Ti1": "3 N at 2.11 Å, 9 Ti (3 at 2.81 and 6 at 3.13 Å) and 3 Sb at 2.84 Å", "Ti2": "3 N at 2.10 Å, 3 Ga at 2.80 Å and 9 Ti (3 at 2.81 and 6 at 3.13 Å)", "Ga": "6 Ti at 2.80 Å and 6 Ga at 3.13 Å [anticuboctahedron]", "Sb": "6 Ti at 2.84 Å and 6 Sb at 3.13 Å [anticuboctahedron]", "N": "6 Ti (3 at 2.10 and 3 at 2.11 Å) [NTi₆ octahedron, angles 84 to 96°]"}, "lowest_mixture_of_other_formulas": [{"formula": "GaTi4N3", "space_group": "P6_3/mmc", "share_of_atoms": 0.5, "formation_energy_eV_per_atom": -1.653, "structure_is_by_analogy": true}, {"formula": "TiSb", "space_group": "P6_3/mmc", "share_of_atoms": 0.25, "formation_energy_eV_per_atom": -0.567, "structure_is_from": "the Materials Project"}, {"formula": "Ti2GaN", "space_group": "P6_3/mmc", "share_of_atoms": 0.25, "formation_energy_eV_per_atom": -1.325, "structure_is_from": "the Materials Project"}], "energy_above_that_mixture_meV_per_atom": 118}, "notes_on_the_results": {"notes": ["Through its 3 N, each Ti shares edges with 3 Ti, and corners with 9 Ti (Ti–N–Ti 96 to 179°). That count leaves out Ga and Sb.", "The formation energy is relative to ω-Ti (lower in r²SCAN than its usual form), α-Ga, rhombohedral Sb and N₂ molecules.", "The magnetic order is undecided, since the lowest states are too close to rank with confidence. DFT often gives a metal weak moments that the real one lacks, so this one's may not be real.", "Its states at the Fermi level have no value with spin–orbit coupling, since the ground state and the further runs with it and without it don't all have the same net moment, which may or may not be the coupling's doing."]}, "run_times": {"relaxation_and_ground_state": ["The learned potential PET-MAD, first guess at the structure, which DFT may not use (8 atoms): 15 s on 4 vCPUs (AMD EPYC).", "r²SCAN single point, 11 runs: from 7 s (8 atoms, 363 k-points, spin-polarised, light settings) to 39 s (8 atoms, 1,024 k-points, spin-polarised) on 4 vCPUs, summing to 3.1 min.", "r²SCAN single point, 2 runs (16 atoms, 288 k-points, spin-polarised, light settings): 39 s each on 16 vCPUs.", "r²SCAN relaxation (8 atoms, 432 k-points, 5 steps): 29 s on 4 vCPUs (Intel Xeon).", "r²SCAN relaxation, 2 runs (8 atoms, 1,024 k-points, 5 steps): 14 s and 14 s (spin-polarised) on 16 vCPUs.", "r²SCAN single point with band energies (8 atoms, 1,024 k-points, bands at 164 k-points, spin-polarised): 17 s on 16 vCPUs (AMD EPYC).", "r²SCAN single point with density of states (8 atoms, 243 k-points, 1,944-point k-mesh for the density of states, spin-polarised): 11 s on 16 vCPUs (Intel Xeon).", "r²SCAN+SOC single point with density of states (8 atoms, 243 k-points, 1,944-point k-mesh for the density of states): 28 s on 16 vCPUs (AMD EPYC).", "Together these used 58 vCPU-minutes."]}}